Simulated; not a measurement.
{"formula": "BaSr2Ti2O7", "space_group": "I4/mmm", "property": "Seebeck coefficient against doping and temperature", "of": {"carriers": "electrons"}, "method": {"name": "Boltzmann equation at a constant relaxation time, on r²SCAN's bands with spin–orbit coupling", "program": "The DFT code and BoltzTraP2 26.3.1", "known_error": "In our only tests with gaps over 1 eV in r²SCAN, on three oxides and TiCoSb, whose gaps reach 2.2 eV, it fell short of all 14 measured coefficients, typically by a third. Our checks add no k-points between the lines that a note describes, so a value can occasionally be off by several times what they show, above all where many bands cross near an edge, as in a supercell."}, "notes": ["Each mass is that of one parabolic band with as many electrons and the same conductivity or Seebeck coefficient.", "While one sign of carrier conducts, the coefficient depends on how the relaxation time changes with energy, and not on its length. The second set of values has scattering in proportion to the density of states, which in doped crystals missed measurements by more, nearly always falling short, and sometimes had the wrong sign.", "The highest power factor is sought among the dopings of 10¹⁷ to 10²¹ per cm³ that give the coefficient the carriers' own sign, and leave the Fermi level within 0.5 eV of the gap.", "Doping only moves the Fermi level in the static crystal's bands, which is crude at 10²¹ per cm³. Phonon drag and polarons are left out, and whether the crystal can be so doped or so heated isn't calculated.", "The remaining notes are on the crystal's structure and ground state.", "The gap in r²SCAN is typically 20 to 30% too narrow, by our tests."], "caution": "Some of these results are doubtful; see the notes after them.", "values": {"net_doping_per_cm3": [1e+18, 1e+19, 1e+20, 1e+21], "seebeck_coefficient_microvolt_per_K": {"300 K": [-538, -341, -157, -28], "600 K": [-616, -418, -223, -55], "900 K": [-656, -458, -261, -81]}, "seebeck_coefficient_with_scattering_by_density_of_states_microvolt_per_K": {"300 K": [-500, -303, -125, -22], "600 K": [-588, -390, -200, -43], "900 K": [-633, -435, -240, -58]}, "seebeck_coefficient_by_axis_microvolt_per_K": {"a": {"300 K": [-538, -341, -157, -28], "600 K": [-616, -418, -223, -55], "900 K": [-656, -458, -261, -81]}, "c": {"300 K": [-448, -252, -78, -49], "600 K": [-612, -418, -277, -606], "900 K": [-1106, -910, -729, -469]}}, "conductivity_over_relaxation_time_1e18_per_ohm_m_s": {"300 K": [0.041, 0.4, 4.0, 34], "600 K": [0.039, 0.39, 3.8, 33], "900 K": [0.037, 0.37, 3.6, 32]}, "conductivity_over_relaxation_time_by_axis_1e18_per_ohm_m_s": {"a": {"300 K": [0.061, 0.61, 6.0, 51], "600 K": [0.058, 0.58, 5.7, 50], "900 K": [0.055, 0.55, 5.5, 48]}, "c": {"300 K": [2.6e-05, 0.00024, 0.0014, 0.0018], "600 K": [1.3e-05, 0.00013, 0.001, 0.029], "900 K": [4.1e-05, 0.00041, 0.0046, 0.21]}}, "fermi_level_above_the_conduction_band_bottom_eV": {"300 K": [-0.1, -0.04, 0.04, 0.27], "600 K": [-0.25, -0.13, 0.0, 0.27], "900 K": [-0.42, -0.24, -0.05, 0.26]}, "conductivity_mass_in_electron_masses": {"300 K": [0.7, 0.7, 0.71, 0.83], "600 K": [0.73, 0.73, 0.74, 0.84], "900 K": [0.76, 0.76, 0.77, 0.87]}, "seebeck_mass_in_electron_masses": {"300 K": [1.4, 1.4, 1.4, 0.92], "600 K": [1.3, 1.3, 1.3, 0.93], "900 K": [1.2, 1.2, 1.2, 0.95]}, "highest_power_factor_over_relaxation_time_1e10_W_per_m_K2_s": {"300 K": 9.8, "600 K": 21, "900 K": 31}, "doping_at_that_power_factor_per_cm3": {"300 K": 1e+20, "600 K": 2e+20, "900 K": 3e+20}, "seebeck_coefficient_at_that_power_factor_microvolt_per_K": {"300 K": -143, "600 K": -164, "900 K": -169}, "gap_of_these_bands_eV": 2.26}, "structure": {"cell": {"a": 3.945, "c": 20.524}, "sites": [["Ba", "2a", 0, 0, 0], ["Sr", "4e", 0, 0, 0.1848], ["Ti", "4e", 0, 0, 0.3997], ["O", "2b", 0, 0, 0.5], ["O", "4e", 0, 0, 0.3057], ["O", "8g", 0, 0.5, 0.0999]], "relaxed_in": "r²SCAN", "starting_structure": "a calculated one, made by putting other elements into a structure from the Materials Project or the Crystallography Open Database and relaxing it with the learned potential PET-OMat"}, "ground_state": {"method": "r²SCAN", "program": "dft", "energy_above_hull_meV_per_atom": 3, "magnetic_order": "none"}, "notes_on_the_results": {"notes": ["The bands have a gap of 2.26 eV, against a gap of 2.26 eV without spin–orbit coupling.", "Within 0.3 eV of their bottom, the conduction bands have minima at Γ (one valley) and at the zone-boundary point k = (0, 0, 1) (one valley, 0.05 eV higher). Here k is in the reciprocal axes of the conventional cell. Valleys with a barrier of under 15 meV between them count as one. Where two bands cross, the interpolation can make the crossing look like a valley.", "The sums count the calculated bands' states within 1.2 eV of the band edges, with BoltzTraP2's limit on the Fermi function's argument (fd._FD_XMAX) set to 60. For the second set, our script finds the mean squared velocity at each energy in bins of 0.005 meV, on up to eight randomly shifted k-meshes.", "BoltzTraP2 interpolated the bands from 413 k-points that symmetry leaves distinct, and misses further points near the edges by about 1 meV. The crystal's lattice planes lie up to 10.3 Å apart, so each k-point near a band edge was put on a line of 16 across the zone, at right angles to those planes. As a check, the sums were repeated with lines of half as many, and with a Fourier series that is smoother from one line to the next, each time with other random shifts. That changes the given tables of Seebeck coefficients and conductivities by 2% or less, with a coefficient's size taken as at least 86 μV/K and at most 500.", "The values without an axis are for grains of all orientations side by side. It can conduct under 5% as well along c as it does at best, so the coefficient there is of little use."]}, "run_times": {"this_property": ["r²SCAN+SOC single point with band energies, 3 runs (12 atoms, 64 k-points): from 11 s (bands at 35 k-points) to 22 s (bands at 41 k-points) on 16 vCPUs, summing to 45 s.", "r²SCAN+SOC single point with band energies, 2 runs (12 atoms, 64 k-points): 51 s (bands at 146 k-points) and 53 s (bands at 145 k-points) on 4 vCPUs (Intel Xeon).", "BoltzTraP2, band interpolation and Boltzmann transport, 3 runs (12 atoms, 12 bands): from 20 s (227 irreducible k-points) to 24 s (413 irreducible k-points) on 4 vCPUs (AMD EPYC), summing to 66 s.", "BoltzTraP2, band interpolation and search for valleys (12 atoms, 12 bands, 128 irreducible k-points): 3 s on 4 vCPUs (Intel Xeon).", "Together these used 24 vCPU-minutes."]}}